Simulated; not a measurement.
{"formula": "Y2NiPd", "space_group": "P2_1/m", "property": "electric field gradients and quadrupole couplings", "method": {"name": "r²SCAN", "program": "our DFT code", "known_error": "In our tests on 74 crystals, 83 quadrupole couplings of various elements lay typically 10% from the measured ones, and within 25% four times in five, though small ones can be far off."}, "notes": ["The gradients are for atoms at rest. Vzz is the tensor's principal value of largest size. A coupling is the size of eQVzz/h, for the isotope's tabulated quadrupole moment Q (Stone, IAEA, INDC(NDS)-0833, 2021). A site's number counts its element's sites in the structure's order.", "The gradient at Pd is what is left of large parts that cancel. In our repeats of gradients over 0.3 × 10²¹ V/m² that passed our other checks, our DFT code's and VASP's sizes differed by over a quarter at 3 of 36 sites of Pd and 12 of 55 of Pt.", "The gradient at Ni is less sure than the known error says. In our repeats of gradients over 0.3 × 10²¹ V/m² that passed our other checks, our DFT code's and VASP's sizes differed by over a quarter at 17 of 48 sites of Ni and 12 of 44 of Ir, against 4% of all others."], "caution": "Some of these results are doubtful; see the notes after them.", "values": {"sites": {"Y1": {"Vzz_1e21_V_per_m2": 1.1, "asymmetry": 0.53}, "Y2": {"Vzz_1e21_V_per_m2": 1.65, "asymmetry": 0.83}, "Ni": {"Vzz_1e21_V_per_m2": -2.46, "asymmetry": 0.85, "Vzz_axis": "along b", "isotope": "61Ni", "quadrupole_coupling_size_MHz": 9.65, "highest_NQR_line_MHz": 5.37}, "Pd": {"Vzz_1e21_V_per_m2": -7.27, "asymmetry": 0.25, "isotope": "105Pd", "quadrupole_coupling_size_MHz": 116, "highest_NQR_line_MHz": 34.4}}}, "structure": {"cell": {"a": 5.515, "b": 4.358, "c": 7.521, "beta": 110.16}, "sites": [["Y", "2e", 0.2181, 0.25, 0.434], ["Y", "2e", 0.2266, 0.25, 0.927], ["Ni", "2e", 0.6543, 0.25, 0.2898], ["Pd", "2e", 0.6602, 0.25, 0.7885]], "relaxed_in": "r²SCAN", "starting_structure": "a calculated one from the Alexandria database"}, "ground_state": {"method": "r²SCAN", "program": "our DFT code", "energy_above_hull_meV_per_atom": 21, "magnetic_order": "none"}, "notes_on_the_results": {"notes": ["By Löwdin's projections, Ni's d orbitals hold 8.93 electrons, and dxy + dx²−y² − (dxz + dyz)/2 − dz² is +0.03, with z along the axis of Vzz. These counts move charge from anions to cations, so they compare only between sites with like neighbours, and to about 0.03 electron. A positive imbalance makes Vzz more positive, but uneven p orbitals, which aren't counted, often outweigh it.", "At Y1, Y2 and Pd, a coarser mesh of k-points may change the gradient by up to a quarter, or by 0.04 × 10²¹ V/m² where it is small.", "Where the asymmetry is near 1, Vzz's sign and axis say little.", "The remaining notes are on the crystal's structure and ground state.", "Another structure of this formula, one from OQMD in space group P2_1/m too but with its atoms arranged differently, lies 9 meV per atom below the crystal."]}, "run_times": {"this_property": ["Our DFT code, r²SCAN single point with electric field gradients, 2 runs (8 atoms): 37 s (1,080 k-points) and 49 s (2,288 k-points) on 16 vCPUs (Intel Xeon).", "Our DFT code, r²SCAN single point (8 atoms, 560 k-points): 23 s on 16 vCPUs (Intel Xeon).", "Together these used 29 vCPU-minutes."]}}